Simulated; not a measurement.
{"formula": "Mn3Ni3Sn2", "space_group": "R3m", "property": "magnetic moments under pressure", "method": {"name": "r²SCAN, from cells of slightly less and more volume with the shape and atoms relaxed, at 0 K", "program": "dft", "known_error": "In our tests of r²SCAN on three strongly magnetic metals, the net moment's fall with pressure was within 12% of the measured one in two of them, but three times too small in YFe₂, and in 29 crystals whose d ln m/d ln V was 1 or more, another meta-GGA found no magnetic order in half, and typically differed by a factor of two in the rest."}, "notes": ["r²SCAN can give V, Cr or Mn moments that are too large, or that the real metal lacks, and may then make it far too soft. In one test, on ten metals in which a third or more of the atoms were of those elements and had at least 1 μB, three bulk moduli were 24 to 43% below the measured ones, and the rest within 18%.", "The values leave out spin–orbit coupling.", "The remaining notes are on the crystal's structure and ground state.", "r²SCAN can give a metal moments that are too large, or that the real one lacks, and can choose the wrong order.", "r²SCAN's large moments on Mn made several metals' volumes over 5% too large in our tests."], "values": {"log_moment_slope_with_log_volume": 0.56, "hydrostatic_bulk_modulus_GPa": 127}, "structure": {"cell": {"a": 4.32, "c": 21.105}, "sites": [["Mn", "3a", 0, 0, 0], ["Mn", "3a", 0, 0, 0.1299], ["Mn", "3a", 0, 0, 0.5059], ["Ni", "3a", 0, 0, 0.383], ["Ni", "3a", 0, 0, 0.624], ["Ni", "3a", 0, 0, 0.8745], ["Sn", "3a", 0, 0, 0.2579], ["Sn", "3a", 0, 0, 0.7474]], "relaxed_in": "r²SCAN", "starting_structure": "a calculated one from the Alexandria database"}, "ground_state": {"method": "r²SCAN", "program": "dft", "energy_above_hull_meV_per_atom": 45, "magnetic_order": "antiferromagnetic"}, "notes_on_the_results": {"notes": ["With 2% less and more volume (steps of 0.02 in ln V), and the shape and atoms relaxed, in the same magnetic order, the pressure changes by +2.66 and −2.42 GPa, which is a bulk modulus of 127 GPa. Each 1% of volume changes a by 0.33% and c by 0.35%.", "The integral of the spin density's size, which is 1.56 μB per atom, changes by −1.16% when squeezed and by +1.10% when stretched, so d ln m/d ln V is 0.56."]}, "run_times": {"this_property": ["r²SCAN relaxation in a fixed cell, 5 runs (16 atoms, 432 k-points, spin-polarised): from 53 s to 1.8 min (both of those: 4 steps) on 16 vCPUs (Intel Xeon), summing to 6.1 min."]}}